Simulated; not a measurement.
{"formula": "Cs5P5Se12", "space_group": "P-4", "property": "spin–orbit splittings at the band edges", "method": {"name": "r²SCAN with spin–orbit coupling", "program": "dft", "known_error": "In our tests on 11 semiconductors with no atom heavier than tellurium, r²SCAN's split-off energies were typically 5% under the measured ones (in Carrier and Wei, arXiv:cond-mat/0403409), while its gaps are usually too narrow, and its spin splittings have had only one test against measurement (Sakano et al., arXiv:1205.3005)."}, "notes": ["The bands, and so the gap, were made self-consistent with spin–orbit coupling, with no atom moved.", "Coordinates of k are in the reciprocal axes of the conventional cell.", "The remaining notes are on the crystal's structure and ground state.", "The gap in r²SCAN+rVV10 is typically 20 to 30% too narrow, by our tests."], "structure": {"cell": {"a": 13.877, "c": 7.524}, "sites": [["Cs", "2e", 0, 0, 0.2478], ["Cs", "4h", 0.0334, 0.3239, 0.2541], ["Cs", "4h", 0.3141, 0.3455, 0.7299], ["P", "2g", 0, 0.5, 0.7555], ["P", "4h", 0.1132, 0.7444, 0.7469], ["P", "4h", 0.2016, 0.6066, 0.7328], ["Se", "4h", 0.0352, 0.314, 0.7487], ["Se", "4h", 0.1301, 0.5209, 0.9577], ["Se", "4h", 0.1487, 0.8231, 0.5071], ["Se", "4h", 0.151, 0.816, 0.9925], ["Se", "4h", 0.1629, 0.5335, 0.4888], ["Se", "4h", 0.3508, 0.6292, 0.782]], "relaxed_in": "r²SCAN+rVV10", "starting_structure": "a measured one from the Crystallography Open Database"}, "values": {"r²SCAN_gap_without_the_coupling_eV": 1.73, "r²SCAN_gap_with_the_coupling_eV": 1.72, "valence_top_at": "near k = (0.08, 0, 0)", "conduction_bottom_at": "M", "valence_spin_splitting_meV": 16, "valence_spin_splitting_coefficient_α_eV_Å": 0.21, "conduction_spin_splitting_meV": 0, "conduction_spin_splitting_coefficient_α_eV_Å": "under 0.05"}, "measured": ["Measured: optical gap 2.17 eV (approximate, absorption edge).", "Measured: optical gap 2.17 eV (approximate absorption edge)."], "ground_state": {"method": "r²SCAN+rVV10", "program": "dft", "energy_above_hull_meV_per_atom": 0, "magnetic_order": "none"}, "notes_on_the_results": {"notes": ["Without the coupling, neither edge is a threefold level that lies clear of the other bands, so no split-off energy is given.", "Spins at the valence edge: the band's two branches lie 16 meV apart. The edge lies 0.038 Å⁻¹ from Γ, where time reversal makes them meet, and 2.0 meV higher than the band there. Near Γ they part by 2αk, with a linear coefficient α of 0.21 eV Å across [0 0 1] and next to nothing along it. The spins turn the opposite way to k as k goes round the point, in Dresselhaus's pattern. Their component along any one axis makes up at most 50% of their squared length, with each direction of k weighted by its splitting squared. Rashba's pattern makes up 0% of the spins' squared length, with the same weights.", "Spins at the conduction edge: the band's two branches lie within 1 meV of each other. Near M they have no splitting that is linear in k, or one with a coefficient under 0.05 eV Å. The fit gives about 0.024, which is too small to be resolved here."]}, "run_times": {"this_property": ["r²SCAN single point (44 atoms, 8 k-points): 66 s on 4 vCPUs (Intel Xeon).", "r²SCAN single point (44 atoms, 45 k-points): 43 s on 16 vCPUs (AMD EPYC).", "r²SCAN single point with band energies, 2 runs (44 atoms, 8 k-points): 70 s (bands at 10 k-points) and 4.8 min (bands at 45 k-points) on 16 vCPUs (Intel Xeon).", "r²SCAN+SOC single point with band energies (44 atoms, 8 k-points, with a search for the band edges over many further k-points): 7.5 min on 16 vCPUs (AMD EPYC).", "Together these used 3.8 vCPU-hours."]}}